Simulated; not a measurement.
{"formula": "ScFe3Ge2", "space_group": "P6_3/mmc", "property": "optical response and colour of a metal", "method": {"name": "r²SCAN", "program": "dft", "known_error": "In our tests on 21 metals, its reflectance near 633 nm missed the measured one by 4 percentage points in the median, but by 19 to 28 in copper, TiN and AuAl₂, and in an earlier test by 38 in VN."}, "notes": ["The spectrum is that of independent particles, without local fields or spin–orbit coupling. The free electrons' damping isn't calculated, but taken as 0.1 eV. The transitions between bands are smeared by 0.1 eV, and their lifetimes, which would smooth peaks and dips, are left out.", "A reflectance is a flat surface's at normal incidence, and the colour is that of its mirror reflection in daylight. They and ε are means over polarisations. The film is free-standing and has that mean ε, and the sunlight is AM1.5G. The sphere is far smaller than the wavelength, and a value for a range is a mean over photon energy.", "These are the figures of the magnetic order that is given, and can change much with that order. The plasma energy and colour can be far off if the moments are false.", "The lowest plasmon is taken as the first energy at which ε₁ rises through zero with an ε₂ under 2, or under 5 if that zero is sharp. The strongest peak of energy loss can lie far higher. Over 8 eV ε₁ often grazes zero, so the plasmon can be many eV wide, and another zero could have counted. Its energy hasn't been tested against measurement.", "The remaining notes are on the crystal's structure and ground state.", "r²SCAN puts the magnetic metals Cr, Fe and Co too low in energy beside many of their compounds, so one that has been made can seem unstable, most of all where that element is among its competing phases.", "r²SCAN can give a metal moments that are too large, or that the real one lacks, and can choose the wrong order."], "caution": "The crystal's structure or ground state is in some doubt; see the notes after the results.", "structure": {"cell": {"a": 3.993, "c": 12.822}, "sites": [["Sc", "2b", 0, 0, 0.25], ["Fe", "2a", 0, 0, 0], ["Fe", "4f", "1/3", "2/3", 0.072], ["Ge", "4f", "1/3", "2/3", 0.6217]], "relaxed_in": "r²SCAN", "starting_structure": "a calculated one from the Alexandria database"}, "values": {"unscreened_plasma_energy_of_free_electrons_eV": 4.08, "least_unscreened_plasma_energy_over_polarisations_eV": 3.76, "polarisation_of_plasmon_and_onset": "across c", "lowest_plasmon_eV": 17.36, "interband_onset_eV": null, "reflectance_percent": {"450 nm": 45, "550 nm": 56, "633 nm": 58, "650 nm": 59}, "permittivity_at_633_nm": {"ε1": -4.0, "ε2": 20}, "interband_ε2": {"0.5 eV": 56, "0.75 eV": 39, "1 eV": 28, "1.25 eV": 28, "1.5 eV": 24, "2 eV": 20, "3 eV": 11, "5 eV": 8.0}, "plasmonic_quality_−ε1/ε2_at_633_nm": 0.2, "colour_CIELAB": {"L*": 79, "a*": 0, "b*": 10, "C*": 10}, "sunlight_absorbed_by_an_opaque_piece_percent": 42, "daylight_through_a_10_nm_film_percent": 27, "width_of_hyperbolic_range_eV": 0.0, "absorption_of_a_small_sphere_in_water_um2_per_um3": {"400 to 700 nm": 19, "700 to 1350 nm": 5.3}, "mean_interband_ε2_from_800_to_2500_nm": 34}, "ground_state": {"method": "r²SCAN", "program": "dft", "energy_above_hull_meV_per_atom": 42, "magnetic_order": "ferromagnetic", "kind_of_order_is_decided_in_this_method": false}, "notes_on_the_results": {"notes": ["The free electrons' plasma energy is 4.08 eV (4.2 across c and 3.8 along c). The plasmon is given for light polarised across c, where the crystal conducts best. That polarisation's ε₁ first rises through zero at 1.21 eV, but with an ε₂ of 23 that is too damped to count as a plasmon. The lowest zero that is sharp, or has little loss, is the plasmon at 17.36 eV.", "Up to 8 eV, the mean ε₂ of the transitions between bands has a local peak of 10 at 4.6 eV. For light polarised across c, the ε₂ of the transitions between bands is already over 1 at 0.3 eV, the lowest energy that is looked at, so no onset is given. A clear window, in which it stays under 1 just above the plasmon, is looked for only where the plasmon lies under 5 eV.", "The absorption of a small sphere of it in water has no strong, clear peak between 0.5 and 5 eV, but rises to 59 μm² per μm³ by 5 eV. The sphere's plasmon needs ε₁ near −3.5 and a small ε₂.", "From 2.68 eV to 3.41 eV, ε₁ is negative for one polarisation and positive for another, and that is the widest of several such stretches. But to count as hyperbolic it has to be larger in size than ε₂ in both, and no such range is 0.05 eV wide. Within that stretch it comes nearest at 3.16 eV, where ε is 0.92 + 12i across c and −1.7 + 9.6i along c.", "The remaining notes are on the crystal's structure and ground state.", "The magnetic order is undecided, since the lowest states are too close to rank with confidence."]}, "run_times": {"this_property": ["r²SCAN single point with independent-particle optics (12 atoms, 588 k-points, 191 bands, k·p interpolation between the k-points, spin-polarised): 86 s on 16 vCPUs (AMD EPYC)."]}}